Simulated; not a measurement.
{"step": "Nb(CH3)3Cl2* → Nb(CH3)3Cl* + Cl*", "covered_by": "Si*, 21 in the cell, or 13.7 a nm²", "face": "NbSi₂(10-12)", "about": "Part of a network of reactions for the thermal atomic layer deposition of NbSi2 on itself. The slab was cut from the crystal at rev-vdW-DF2's lattice (a = 4.810, c = 6.607 Å), and is 7.6 Å thick, with its lowest 52% of atoms held and Si outermost. In rev-vdW-DF2 it had the lowest surface energy, by only 1 to 3%, of 24 endings of 6 low-index faces that aren't polar, each in its smallest cell, at chemical potentials midway between those of the film's equilibria with its two neighbouring solids. In rev-vdW-DF2's tests of this slab with Cl, CO and an adatom, a finer k-mesh than the energies' moved an energy of adsorption by up to 0.006 eV (0.5%), a wider cell (where the site was the same) by 0.01 eV (1.0%), and more held layers by 0.03 eV (2.5%), where the percentages are of those energies' mean size.", "method": "Plane-wave PAW DFT in our DFT code. rev-vdW-DF2 made the structures and vibrations, from starts that learned potentials proposed, and r²SCAN+rVV10, optB88-vdW and RPBE are single points on those structures. optB88-vdW is close kin to rev-vdW-DF2, so their agreement shows little. RPBE has no dispersion, so it binds large fragments too weakly, to the slab and to each other. A star marks what is adsorbed. Energies are electronic, with no zero-point energy unless they say so. PET-MAD ran with D3 dispersion. The slab is Nb27Si60, with its lowest 45 atoms held, in a cell of 1.53 nm² by 27.5 Å, with a dipole correction. Its k-mesh is 2×2 shifted for structures and 3×3 shifted for energies, which are extrapolated from a Gaussian smearing of 0.2 eV. Each energy had a search for lower electronic states. rev-vdW-DF2's also tested for a magnet, and the other methods have spin only where it found one. In a bond or a structure the slab's atoms are marked (s) and the layer's (l), and z is from the slab's highest atom under the layer alone. Atoms count as bonded within 1.22 times the sum of their covalent radii plus 0.1 Å, and hollows of different stacking aren't told apart. Wavenumbers are with the slab held still, so by the reduced mass the stretch of a bond to one of its atoms is too low, by up to about half where that atom is much the lighter. The layer is held still too, so the stretch of a heavy atom's bond to one of its light atoms can be several times too low. The layer serves as the surface. Its atoms stay near their places in the lowest arrangement found in which all touch the slab, and none of the slab's moves by over about 1.8 Å. Each energy is taken against that layer alone. Whatever the equation names is added to the whole layer. Whether such a layer would form, or last at a process's temperature, isn't tested here. Each reactant and product is at its lowest found, in a cell of its own with the whole layer.", "the_layer_alone_in_rev-vdW-DF2": {"copies_by_their_bonds": {"Si to 1 Nb and 1 Si": 9, "Si to 1 Si": 4, "Si to 2 Nb and 2 Si": 2, "Si to 1 Nb and 3 Si": 2, "Si to 1 Nb and 2 Si": 2, "Si to 2 Nb and 1 Si": 1, "Si to 2 Si": 1}, "contacts_of_bonding_length_between_copies": {"Si–Si": 29}}, "search": "The learned potential PET-MAD began 18 scans and 40 guesses with the bonds half made, and refined the lowest. DFT tried 3 of its lowest paths, and a lower one may exist. Moves between sites are taken to be faster than the step.", "known_errors": ["Against 15 barriers of small molecules on Ru, Rh, Ir and NiAl, derived from measurements (three are those of functionals that match molecular beams, one of them RPBE), the mean absolute error was 0.41 eV (46% of the mean size) in rev-vdW-DF2, 0.50 (55%) in r²SCAN+rVV10, 0.35 (39%) in optB88-vdW and 0.16 (18%) in RPBE. On average rev-vdW-DF2 put the 7 from the gas 0.56 eV (77%) too low, the 5 splittings on the surface 0.29 eV (31%) too low and the 3 recombinations 0.28 eV (22%) too high. In rev-vdW-DF2, 29 differences between them of over 0.2 eV (0.87 on average) were 58% off, and 86% had the right sign. So rev-vdW-DF2 missed our pass mark (0.2 eV and 25%, with differences under 50% off and 85% right in sign). RPBE met it. Trends between faces are barely tested. No measured case had a halogen, a precursor or a large ligand, or was on Mo or a silicide.", "In all 26 whole reactions that were checked against tabulated enthalpies (of metal halides, carbonyls and RuO₄), all four methods put the way from the gaseous precursor to the film too far uphill, by a mean 1.6 to 1.9 eV a molecule (47% to 57% of the mean size). Their spread doesn't show this error, and how it's shared among the steps is unknown.", "That check is of clean faces. Among spectators only two values were checked, water's binding among O on Ru and CO's barrier to burning among O on Rh (with 0.44 of a layer, against the measured 0.5), and the mean absolute error was 0.18 eV (20% of the mean size) in rev-vdW-DF2, 0.33 (37%) in r²SCAN+rVV10, 0.18 (21%) in optB88-vdW and 0.27 (30%) in RPBE. These are too few for a pass.", "A lower arrangement may exist. A fragment that is no step's reactant has seldom had such a start.", "Of 161 random states and tops on covered faces, a search twice as long from another seed found one lower by over 0.1 eV for 29 (18%), by 1.12 eV at most, and only a higher one for 25. It found one for 1 of the 2 that had none.", "In 14 random cases with no spin in the narrower cells, VASP's r²SCAN+rVV10 gave the saddles' heights over their two ends within 0.008 eV of this program's on average (1.0% of their mean size), and 0.04 eV at worst."], "outcome": "The top is a saddle that was converged on DFT's forces, with a negative curvature along its mode. DFT relaxations from its two sides gave the structures before and after it. Those could stop at 0.05 eV/Å, so either may be a shelf and no true minimum.", "top_above_the_reactants_eV": {"covered": {"r²SCAN+rVV10": 0.83, "optB88-vdW": 0.8, "RPBE": 1.07}, "clean": {"rev-vdW-DF2": 0.26, "r²SCAN+rVV10": 0.27, "optB88-vdW": 0.27, "RPBE": 0.19}}, "top_above_the_free_molecule_eV": {"covered": {"r²SCAN+rVV10": -0.14, "optB88-vdW": -0.15, "RPBE": 1.37, "signs": "differ, but only by RPBE's"}, "clean": {"rev-vdW-DF2": -1.45, "r²SCAN+rVV10": -1.41, "optB88-vdW": -1.3, "RPBE": 0.6}}, "rise_of_the_top_from_the_clean_face_eV": {"r²SCAN+rVV10": 1.28, "optB88-vdW": 1.15, "RPBE": 0.77, "signs": "agree"}, "rates": {"about": "By transition-state theory, at kT/h over the highest in free energy of the top and the two sides, with no tunnelling, diffusion or count of equivalent paths. Where two fragments meet, a constant is per site, and is to be multiplied by both coverages. The adsorbate's atoms vibrate harmonically on a rigid slab, with imaginary modes and those under 50 cm⁻¹ raised to that, which understates the entropy of what is loosely bound. They leave out the layer's own vibrations and the entropy of its arrangements. The products apart have no energy here, so no rise to them is counted.", "°C": [200, 300, 400], "forward": {"rev-vdW-DF2_zero_point_change_to_the_top_eV": 0.04, "rev-vdW-DF2_prefactor_over_the_top_at_300_°C_per_s": "4.9e+11", "log10_rate_constant_per_s": {"rev-vdW-DF2": [3.4, 4.9, 5.9], "r²SCAN+rVV10": [2.5, 4.1, 5.2], "optB88-vdW": [2.8, 4.3, 5.4], "RPBE": [0.0, 2.0, 3.4], "range": [3.4, 2.9, 2.5], "range_without_RPBE": [0.9, 0.8, 0.7]}}, "from_the_gas": {"about": "Of an ideal gas that is trapped at every collision, and then either leaves or takes this step, on 15 sites a nm².", "collisions_per_site_and_s_at_10_Pa": [5600.0, 5100.0, 4700.0], "log10_chance_per_collision": {"rev-vdW-DF2": [-6.0, -6.0, -5.9], "r²SCAN+rVV10": [-5.6, -5.6, -5.6], "optB88-vdW": [-5.4, -5.5, -5.6], "RPBE": [-21.6, -18.8, -16.9], "range": [16.2, 13.3, 11.3], "range_without_RPBE": [0.6, 0.5, 0.3]}}}, "in_rev-vdW-DF2": {"apart": {"Nb(CH3)3Cl2*": "Nb to 1 Si; Cl to 1 Si", "Cl*": "Cl to 1 Si"}, "along_the_path": {"before": {"eV_against_the_top_on_the_structures_mesh": -0.33, "parting_Nb1–Cl15_Å": 2.44, "bonded": "Nb to 2 Si"}, "top": {"eV_against_the_top_on_the_structures_mesh": 0.0, "parting_Nb1–Cl15_Å": 3.13, "bonded": "Nb to 2 Si; Cl to 1 Si"}, "after": {"eV_against_the_top_on_the_structures_mesh": -0.39, "parting_Nb1–Cl15_Å": 3.74, "bonded": "Nb to 2 Si; Cl to 1 Si"}}, "at_the_top": {"bonds_to_the_slab_Å": {"Nb1–Si(l)": [2.79, 2.94], "Cl15–Si(l)": [2.22]}, "own_bonds_Å": {"Nb1–C2": 2.21, "Nb1–C6": 2.17, "Nb1–C10": 2.21, "Nb1–Cl14": 2.32}, "bader_charge_e": -0.48, "bader_charges_e": {"Nb1": 1.88, "C2": -0.34, "C6": -0.41, "C10": -0.37, "Cl14": -0.55, "Cl15": -0.7}, "work_function_eV": {"the_layer_alone": 4.68, "with_it": 4.78}, "wavenumbers_cm-1": "36i 38 53 58 75 82 92 147 155 161 188 205 230 237 269 289 319 346 425 474 501 539 590 596 633 637 679 1114 1129 1148 1345 1356 1357 1376 1390 1395 2903 2904 2923 2986 2987 2996 3001 3011 3035", "structure_Å": "Nb1 0.00 0.00 3.95; C2 -0.37 -0.05 6.12; H3 -1.44 -0.27 6.28; H4 0.23 -0.82 6.63; H5 -0.14 0.93 6.55; C6 -1.51 1.55 4.07; H7 -1.27 2.24 4.90; H8 -2.48 1.06 4.28; H9 -1.60 2.15 3.15; C10 2.04 0.20 4.78; H11 2.86 0.49 4.11; H12 2.02 0.90 5.63; H13 2.25 -0.81 5.17; Cl14 -0.59 -2.24 4.08; Cl15 1.34 2.71 3.17; Si(l) -1.35 -0.18 1.34; Si(l) 1.67 -0.58 1.80; Si(l) 1.64 3.37 1.07"}}, "notes": ["In RPBE the reactant lies above the free molecule at this structure, so barriers and rates from that state mean little there."], "doubts": ["Some of these results are doubtful; see the notes after them."], "notes_on_the_results": {"doubts": ["In rev-vdW-DF2 1 of 5 starts of Nb(CH3)3Cl2* didn't stay as they were. The lowest of those became Nb(CH3)3Cl* + Cl*, 0.28 eV above the given state, which may be short-lived.", "In Nb(CH3)3Cl2* one Nb–Cl bond is 2.82 Å, against another's 2.29, so that ligand has nearly left.", "Cl* moves an atom of the slab or the layer by 1.18 Å, so it doesn't simply lie on the face as that was cut."]}, "run_times": ["a search for a fragment's layers with the learned potential PET-MAD (120 atoms): 4,608 s on 16 vCPUs (AMD EPYC).", "anneals by molecular dynamics, and relaxations with a learned potential, and not DFT (108 atoms): 109 s on one shared H100.", "relaxations with a learned potential, and not DFT (108 atoms): 1 s on one shared H100.", "rev-vdW-DF2 relaxation of a slab in our DFT code, 5 runs (108 atoms): 69 to 102 s each on 16 vCPUs (AMD EPYC).", "rev-vdW-DF2 single point on a slab in our DFT code, with a search for lower electronic states, 4 runs (108 to 123 atoms): 25 to 631 s each on 16 vCPUs (AMD EPYC, Intel Xeon).", "a search for a fragment's poses with the learned potential PET-MAD (123 atoms): 1,708 s on 16 vCPUs (AMD EPYC).", "a search for a step's saddles with the learned potential PET-MAD (123 atoms): 1,684 s on 16 vCPUs (Intel Xeon).", "rev-vdW-DF2 search for a saddle and its ends in our DFT code, with the learned potential PET-MAD choosing the steps (123 atoms): 1,720 s on 16 vCPUs (AMD EPYC).", "r²SCAN+rVV10 single point on a slab in our DFT code, with a search for lower electronic states, 2 runs (108 to 123 atoms): 254 to 526 s each on 16 vCPUs (AMD EPYC, Intel Xeon).", "optB88-vdW single point on a slab in our DFT code, with a search for lower electronic states, 2 runs (108 to 123 atoms): 99 to 140 s each on 16 vCPUs (Intel Xeon).", "RPBE single point on a slab in our DFT code, with a search for lower electronic states, 2 runs (108 to 123 atoms): 54 to 109 s each on 16 vCPUs (AMD EPYC, Intel Xeon).", "rev-vdW-DF2 force constants of an adsorbate by finite differences in our DFT code, 3 runs (123 atoms): 535 to 668 s each on 16 vCPUs (AMD EPYC)."]}